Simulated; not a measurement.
{"title": "Electromigration: the electrons' wind on dissolved Pt as it jumps into a vacancy of Ru", "method": "Plane-wave PAW DFT, at 570 eV with a Fermi–Dirac smearing of 0.1 eV and no spin–orbit coupling, in a cell of 72 sites at the cold lattice. r²SCAN relaxed this named jump's ends, from shaken starts, and its path, by a nudged elastic band of five images, and searched its start and top for lower electronic states. Other routes through the crystal weren't searched here. On a spline through that band, and with no further relaxation, 9 images (half of them by symmetry) gave self-consistent Hamiltonians on 6×6×6 k-points, which the program projected on s, p and d orbitals on 2×2×2. The highest energy is that of a parabola through the top three. The wind is from our own script, and not from that program. It sets each Hamiltonian into the infinite crystal, solves for the scattered waves at the Fermi level (broadened by 0.06 eV) to all orders, fills them as a current would with one relaxation time for all, and sums their work on the atom and its yielding neighbours. Between images it interpolates the Hamiltonians by a cubic, and takes more points of that wherever the force peaks. PBEsol, RPBE and LAK take the same path, scaled to each one's own volume of the crystal, and start from the same spin state. This is a jump in the bulk, whereas atoms in a thin line mostly move along its boundaries and faces. LAK's energies aren't given.", "our tests": "From cells of 64 sites to ones of 108 or 125, r²SCAN's K changed by 1 to 11% for the own atoms of Al, Cu and Mo, by 9 µΩ·cm (over half of a value near zero) for Rh's, and by 40% for Ni in NiAl. From about 100 sites to twice as many, it changed by 7% for that jump and by 4% for one of Al in CuAl2. Twice as many images changed it by 2% or less for Mn in Cu and Nb in Al3Nb, by 3 and 12 µΩ·cm (17% and nearly all, of values near zero) for Ir in IrAl and Rh in RhSi, and by 6 to 48% for Co in Cu, Rh, Ir, W and Co2Si, whose electronic state seems to switch on the way. A band of 11 images changed it by at most 5% in five crooked jumps, and twice the broadening raised Mo's by 11%. On unrelaxed jumps in PBEsol, a rough second route through the program's own linear response gave the force at the top within about 15% in Cu and Al and 35% in Mo. The single relaxation time is untested, and matters most where electrons and holes nearly cancel.", "lab check": "This method missed its lab check. Against 14 firmly measured effective charges times resistivities, nearly all in noble or simple metals, the main method had the wrong sign in 1 (sodium, whose cold cell distorted), and erred by a factor of 1.7 on average, with a wrong sign counted as tenfold. Against 14 less certain ones it had the wrong sign in 4, and the factor was 3.3. In transition metals its sign was wrong in 3 of 4. Most measurements include the direct force, and laboratories differ severalfold. We found none for Ru, Mo, Rh, Ir, W or a compound.", "host": {"formula": "Ru", "structure": "hcp", "space group": "P6_3/mmc (194)", "a, b and c in r²SCAN, Å": [2.705, 2.705, 4.264]}, "jump": {"sites": "from the Ru site to another", "length, Å": 2.7, "in units of a, b and c": [1.0, 1.0, 0.0], "its path, in r²SCAN": "With its copies this jump leads only within layers."}, "result": {"about": "K is the current's work over the whole jump, divided by the jump's length, the charge e and the current density. It's negative where the atom is pushed along the electrons' flow, towards the anode, and K over the metal's resistivity is the wind's part of this jump's effective charge Z*. The field's direct force isn't in it. An element's measured Z* combines all the jumps that carry it through the crystal, and a solute's also has the flow of vacancies around it.", "the wind's coefficient K, in µΩ·cm, for a current along the jump": {"r²SCAN": -29, "PBEsol": -25, "RPBE": -25, "LAK": -31}, "K with the Fermi level 0.05 eV lower and higher, in r²SCAN": [-27, -31], "direction": "As calculated, with the current along the jump, the wind pushes it along the electrons' flow in each method, and their range is 22% of their mean. K's real sign may be the opposite, since this method often had the wrong sign against the few, uncertain measurements in transition metals.", "the size of its mean force at 10 MA/cm², in r²SCAN, eV/µm": 0.029, "the highest energy over the start, with no current, eV": {"r²SCAN": 2.21, "PBEsol": 2.31, "RPBE": 2.03}, "rates": {"about": "The common logarithm of (kT/h) exp(−E/kT), per second, for this jump once the vacancy is there, with the highest energy as E. The prefactor is assumed, so it may be a power of ten or two off. In our tests, larger cells changed such barriers by up to 7%, or by up to about 2.5 powers of ten at 105 °C.", "105 °C": {"r²SCAN": -16.6, "PBEsol": -17.9, "RPBE": -14.2}, "400 °C": {"r²SCAN": -3.4, "PBEsol": -4.1, "RPBE": -2.1}}}, "along the path, in r²SCAN": {"the atom's progress along the jump at each image, Å": [0.05, 0.34, 0.66, 1.01, 1.35, 1.7, 2.04, 2.37, 2.66], "energy at each image, eV": [0.0, 0.35, 1.21, 2.01, 2.22, 2.01, 1.21, 0.35, 0.0], "K in each stretch between images, µΩ·cm": [-155, -75, 33, 54, 54, 33, -75, -156], "its nearest atoms in r²SCAN, Å": {"at the start": ["4 Ru at 2.66", "2 Ru at 2.69", "2 Ru at 2.70", "2 Ru at 2.74", "1 Ru at 2.79"], "at the top": ["1 Ru at 2.43", "2 Ru at 2.49", "1 Ru at 2.57", "4 Ru at 2.81"]}, "the whole defect's resistivity, µΩ·cm per at.%": {"by our script, with Ziman's formula, along the jump": {"at the start": 8.16, "at the middle image": 14.1}, "at the start, as a mean over directions": {"by that formula": 7.7, "by the program's own solver, in r²SCAN": 7.45}}}, "series": ["The electrons' wind on dissolved Pt in conductors for wiring", "The electrons' wind on atoms that jump 2.70 Å into a vacancy of Ru"], "structures, in r²SCAN": {"crystal": {"primitive vectors, Å": [[2.7045, 0.0, 0.0], [-1.3523, 2.3422, 0.0], [0.0, 0.0, 4.2635]], "atoms, Å": ["Ru 0 1.5615 1.0659", "Ru 1.3523 0.7807 3.1976"], "supercell, in primitive vectors": [[2, 4, 0], [-4, -2, 0], [0, 0, 3]]}, "the jump's two sites, Å": [[0.0, 1.5615, 1.0659], [1.3523, 3.9036, 1.0659]], "the atom and its nearest at the start, from its first site": ["Pt 0.02 0.041 0", "Ru 0.024 1.596 2.156", "Ru 0.024 1.596 -2.156", "Ru 1.366 -0.774 2.146", "Ru 1.365 -0.774 -2.146", "Ru -1.361 -0.791 2.15", "Ru -1.361 -0.791 -2.15", "Ru 2.716 0.007 0", "Ru -1.356 2.365 -0.001", "Ru -2.716 -0.003 0", "Ru 1.359 -2.349 -0.001", "Ru -1.374 -2.377 0", "Ru 2.675 1.58 2.127", "Ru 2.676 1.58 -2.127", "Ru -2.709 1.557 2.135", "Ru -2.709 1.557 -2.135", "Ru 0 -3.12 2.131", "Ru 0 -3.12 -2.131", "Ru -0.001 0.008 4.262", "Ru -0.001 0.008 -4.262"], "the atom and its nearest at the top, from its first site": ["Pt 0.83 1.078 -0.001", "Ru 2.937 -0.133 0.001", "Ru -0.039 1.585 -2.278", "Ru -0.039 1.585 2.278", "Ru -1.394 2.365 0", "Ru 1.332 -0.741 2.083", "Ru 2.658 1.559 -2.083", "Ru 1.333 -0.743 -2.084", "Ru 2.658 1.56 2.082", "Ru 1.36 -2.365 0", "Ru 4.08 2.347 0", "Ru -1.312 -0.786 -2.135", "Ru -1.312 -0.786 2.135", "Ru 1.377 3.87 -2.135", "Ru 1.377 3.87 2.136", "Ru -2.66 -0.025 0", "Ru 0.045 4.66 0", "Ru -1.341 -2.379 0", "Ru 2.742 4.694 0"]}, "run_times": ["r²SCAN relaxation of the perfect crystal (2 atoms): 9 s on 8 vCPUs (AMD EPYC).", "r²SCAN relaxations and nudged elastic band in the DFT code (71 atoms): 7,008 s on 16 vCPUs (Intel Xeon).", "r²SCAN single points along a jump, with their models in local orbitals, in the DFT code (71 atoms): 3,063 s on 16 vCPUs (Intel Xeon 6975P-C).", "PBEsol stresses of the perfect crystal, for its volume, in the DFT code (2 atoms): 14 s on 8 vCPUs (AMD EPYC).", "PBEsol single points along a jump, with their models in local orbitals, in the DFT code (71 atoms): 2,167 s on 16 vCPUs (Intel Xeon).", "RPBE stresses of the perfect crystal, for its volume, in the DFT code (2 atoms): 15 s on 8 vCPUs (AMD EPYC).", "RPBE single points along a jump, with their models in local orbitals, in the DFT code (71 atoms): 5,490 s on 16 vCPUs (Intel Xeon).", "LAK stresses of the perfect crystal, for its volume, in the DFT code (2 atoms): 19 s on 8 vCPUs (AMD EPYC).", "LAK single points along a jump, with their models in local orbitals, in the DFT code (71 atoms): 2,781 s on 16 vCPUs (Intel Xeon 6975P-C).", "r²SCAN residual resistivity in the DFT code (71 atoms): 669 s on 16 vCPUs (Intel Xeon 6975P-C)."]}